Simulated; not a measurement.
{"film": "amorphous In₂O₃", "defect": "one added F", "series": "Added F atoms in amorphous In₂O₃, from site to site", "method": "Plane-wave PAW DFT in our DFT code, at the one k-point (¼, ¼, ¼) and at the film's own fixed lattice. r²SCAN found the structures, with the middle of a smooth cutoff at 330 eV in the searches and then at 540 eV. HSE06, DD-PBE0 and HISS are single points at those structures, at 510 eV. DD-PBE0 has 1/ε∞ = 0.243 of exact exchange, by the film's calculated ε∞, and HISS is a double range-separated hybrid. An even number of electrons was relaxed without spin, and then tested for a lower magnetic state in r²SCAN, but not in the hybrids. \"HSE06, relaxed\" is no single point, but has each structure converged again in HSE06. At each charge DFT relaxed starting structures about the site. Where a first round of those gave a form of the wanted sort, with an even number of electrons, a learned potential proposed more. The lowest form of that sort was taken, which needn't be the lowest in the cell. Where hops were searched, it then settled, step by step, into any lower minimum that it reaches with its charge kept, either over less than 0.2 eV or, if that minimum is no hop away, by a way no higher than its lowest hop. The film wasn't annealed about it. Only the ion F⁻ was searched, between the film's atoms or in the place of an O that it pushes out. The first starts lay within about 3.5 Å of the chosen O, and were followed wherever they relaxed to. A formation energy has the Fermi level at the same method's conduction edge, counts F from ½F₂ at rest, and has Kumagai and Oba's correction for a charge's images. The edges are from a 2×2×2 mesh through Γ. Electrons that spread over more than a quarter of the atoms are the band's, and give no value. Atoms' charges and spins, lengths and harmonic wavenumbers are r²SCAN's, the last with all but the defect's own atoms held. A free energy adds the ideal gases, those atoms' modes and an O₂'s spin states, less the chosen O's three modes for each O of the film that those atoms include or replace, and no other change in the film's vibrations or edges. To see whether the glass itself had relaxed, each of r²SCAN's forms was undone and relaxed, which can miss a gain. A form one hop away wasn't, and may include one. It's the end of a hop that was recorded, and others may end lower. In, Ga and Zn count as bonded to O, F or N within 2.65, 2.35 and 2.5 Å, and to Cl within 0.35 more. Two anions are bonded within 2.1 Å, or 2.3 with Cl. A metal's count of O leaves out an added O₂. Its bond to O is broken or made if it passes that length by 0.15 Å on both sides. Coordinates are in Å from the middle of the defect's anions, or from the O that has most of a lone hole, as are a form's distances to the chosen site and to other forms. The film's change leaves out any atom that is added or taken out, with its bonds.", "film's_making": "The film is modelled by 7 cubic, periodic and stoichiometric cells of 180 atoms, with no surface and no hydrogen of their own. A learned potential cooled each from a melt, at 30 K/ps from 1,900 to 700 K, at no pressure. Most compositions were cooled more slowly, but those like this one then tend to crystallise. 5 more of this film's cells were dropped for beginning to crystallise. r²SCAN relaxed the cells to zero pressure, though a cube keeps a shear stress of about 1 GPa, and aged them: it put a vacancy (neutral, and +2) or a proton at each O, or a hydride beside each metal atom, relaxed, undid that and relaxed again, and kept any form that was over 0.04 eV lower with no O–O or metal–metal bond. A wider search can still find lower ones. A sputtered or ALD film isn't made so, and its structure may differ.", "known_errors": "At 30 sites of ten such defects in three compositions, r²SCAN's search was repeated with up to twice the starts and other random shakes. Of their 55 forms, 51 kept their energy within 0.05 eV. The other four differed by 0.3 to 0.5 eV (20 to 35% of r²SCAN's mean gap), two each way, so a search can miss a lower form. In cells four times as large, relaxed again in r²SCAN at the lower cutoff and with no new search, 55 formation energies moved by 0.13 eV, and 39 levels by 0.12 (root mean squares; both about 9% of that gap). Those of charged added O, of two holes and of two trapped electrons moved by up to 0.5. At the same structures, 16 r²SCAN levels differed in VASP by 0.04 eV, and 47 formation energies by 0.08 (root mean squares; 3 and 6% of that gap).", "lab_check": "No energy or level of this defect in an amorphous film was compared with a measurement, so those and their trends with composition are unchecked. In crystals, the enthalpies of making ZnF₂ and GaF₃ from their metals' oxides and F₂, with O₂ given off, were compared with measured ones, at 298 K and with r²SCAN's harmonic modes. HSE06's were 2.5% off (0.05 eV for each F; a root mean square), within our bar of 0.2 eV, r²SCAN's and DD-PBE0's 3%, and HISS's 6%. HSE06's gap of amorphous InGaZnO₄ is 21% under measured ones, and DD-PBE0's and HISS's are 8 to 9% over.", "cell": {"atoms": "In72 O108", "side_Å": 13.46, "film's_density_g/cm³": 6.77}, "site": "cell 1, site 159, an O that was chosen at random, apart from its cell's others", "cell's_gap_eV": {"r²SCAN": 1.18, "HSE06": 2.13, "DD-PBE0": 2.75, "HISS": 3.08, "HSE06, relaxed": 2.22}, "calculated_static_permittivity_in_the_correction": 15.9, "charges": [{"charge": "−1", "starting_structures": "45", "it_is": "a fluoride ion", "its_anions": [{"atom": "F", "its_metals_(and_how_many_O_each_has)": "In at 2.17 Å (5 O), In at 2.26 Å (5 O), In at 2.55 Å (5 O)", "Bader_charge_e": -0.8}], "from_the_chosen_site_Å": 2.44, "film's_change": {"furthest_move": "In by 0.58 Å", "move_over_0.5_Å": "1 In", "bonds_broken": "1 In–O", "bonds_made": "1 In–O"}, "atoms_within_3.5_Å_xyz": "F 0.00 0.00 0.00; In -1.37 -1.19 1.19; In 1.67 0.39 1.46; In 1.04 -2.11 -0.98; O -2.54 -0.51 -0.68; O 1.89 -0.39 -1.90; O 2.10 -1.55 0.74; O 0.02 -0.48 2.67; O 0.58 2.20 1.77; O -0.51 -2.92 0.39; O -0.35 -2.01 -2.63; In 0.63 0.17 -3.35; O -1.38 0.69 -3.09", "its_own_atoms'_wavenumbers_cm⁻¹": [343, 311, 190], "formation_energy_eV": {"r²SCAN": -2.81, "HSE06": -2.76, "DD-PBE0": -3.04, "HISS": -3.5, "HSE06, relaxed": -2.78}, "of_which_the_images'_correction_in_r²SCAN_eV": 0.08, "to_add_for_a_free_energy_eV": {"against": "1 bar of F₂", "100 °C": 0.32, "250 °C": 0.45}}], "note_on_the_runs": "A run of rough relaxations has up to four, with the time of all and the steps of the longest.", "run_times": ["rough r²SCAN relaxations of a search, in our DFT code, 13 runs (180 to 181 atoms): 102 to 1,854 s each on 4 vCPUs (AMD EPYC, Intel Xeon).", "relaxations with a learned potential, and not DFT (181 atoms): 9 s on one shared H100.", "r²SCAN relaxation and single point, in our DFT code, 2 runs (180 to 181 atoms): 282 to 725 s each on 8 vCPUs (AMD EPYC, Intel Xeon).", "single points in HSE06, DD-PBE0, HISS, with the search for lower states, in our DFT code (181 atoms): 50 s on one H100.", "HSE06 relaxation and single point, in our DFT code (181 atoms): 26 s on one H100.", "r²SCAN force constants by finite differences, in our DFT code (181 atoms): 234 s on 8 vCPUs (AMD EPYC).", "the molecule F₂ in each method, with its modes, in our DFT code (2 atoms): 136 s on 8 vCPUs (AMD EPYC).", "r²SCAN force constants by finite differences, in our DFT code (180 atoms): 11 s on one H200.", "rough r²SCAN relaxations of a search, in our DFT code (180 atoms): 10 s on one H200.", "r²SCAN relaxation and single point, in our DFT code (180 atoms): 13 s on one H200.", "single points in HSE06, DD-PBE0, HISS, with the search for lower states, in our DFT code (180 atoms): 41 s on one H200.", "HSE06 relaxation and single point, in our DFT code (180 atoms): 22 s on one H200.", "single points in r²SCAN, HSE06, DD-PBE0, HISS, with the search for lower states, in our DFT code (180 atoms): 135 s on one H200.", "single points in HSE06, with the search for lower states, in our DFT code (180 atoms): 39 s on one H200."]}